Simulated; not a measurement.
{"title": "Electromigration barriers: the Si adatom on RhSi(001)", "crystal": {"formula": "RhSi", "structure": "MnP type", "space group": "Pnma (62)", "r²SCAN conventional cell's edges in Å, and its angles": [5.544, 3.09, 6.379, 90.0, 90.0, 90.0]}, "face": "An ideal cut, bare and relaxed, with no search for a reconstruction or segregation. It has Si outermost. Of this plane's 4 ideal cuts it's the lowest in r²SCAN, at the exact composition. Those cuts are all between whole layers. A face with only part of its top layer wasn't among them, and can be lower.", "method": "Plane-wave PAW DFT, in a periodic slab of 72 atoms, 8.6 Å thick, with its lowest layers held, about 15 Å of vacuum and a dipole correction, at the perfect crystal's lattice at 0 K, with no spin–orbit coupling or zero-point energy. The learned potential PET-MAD proposed the starting structures, and gives none of the values. Structures and vibrations are r²SCAN's, without spin, with 0.25 eV of Gaussian smearing and k-points about 0.19 Å⁻¹ apart. Energies are single points on an interpolated mesh that is twice as fine, extrapolated from 0.15 eV of smearing to none, each with a search for lower electronic and magnetic states at 0.29 Å⁻¹. PBEsol and RPBE take those structures, scaled to their own volumes of the crystal. The smooth cutoff's middle is 450 eV in r²SCAN and 360 eV in the others. The vibrations of form 2, form 3, the saddle of hop 4, the saddle of hop 5 and the saddle of hop 7 were run separately, in 30 minutes on an H100, and aren't among its listed runs.", "lab_check": "This method missed its lab check. The main method differed from 11 measured barriers of a metal's own adatom, on faces of Al, Cu, Ir, Rh and W, by 22% on average (9 too high), and gave no value for 1 more. Our limit for passing is 20%. Vacancies, formation energies and compounds' faces are unchecked.", "our_tests": "In r²SCAN, on pure metals, larger slabs moved 47 defects' easiest barriers on average by 5% of their mean size (0.29 eV at most, and 8 by over 10%), their formation energies by 10% (0.22 eV, and 22), and 39 activation energies by 4% (0.28 eV, and 7). Denser k-points moved barriers and activation energies by under 1% on average, and δD's prefactor by up to twofold. Compounds' faces weren't tested so. A search can miss a lower form or route. ", "about": "As this defect travels it carries 1 Si atom with it. A migration barrier is the highest saddle of the lowest route found on which the defect advances without end, over the lowest form that has the same atoms, which needn't lie on that route. How much it carries depends on its number too, so the activation energy adds its formation energy, with atoms taken from or given to the bulk. That is an effective energy at 300 °C, with the chemical potentials that the bulk's single defects set at the exact composition. δD is its number per area in equilibrium, with its vibrations' entropy, times its diffusion coefficient and an atom's volume, on a terrace with no steps or thermal expansion. Neither δD nor the activation energy is given where it forms for under 0.15 eV in this slab, since a face with so cheap a defect wouldn't stay as it was cut. Rates are from classical harmonic transition-state theory, with the forms in equilibrium with each other, and are poor for barriers under about 0.15 eV. All methods use r²SCAN's vibrations of all the free atoms, in which any mode under 0.7 THz counts as that, but for a saddle's unstable one. Diffusion is that of a walk on the listed hops. A hop with no prefactor of its own takes that of r²SCAN's limiting one, and a form with no vibrations of its own takes the entropy of r²SCAN's lowest. The walk's count of parallel paths can be threefold off. The temperatures stand for a working chip, an accelerated test and the hottest step in making its wiring, at zero pressure. The current's force isn't calculated here. Lengths are in Å, volumes in Å³, charges in e and moments in μB. Bader charges are rough, and are left out where the program found their basins unstable. In r²SCAN the Si adatom on (001) rests at 0 K as Si vacancy and 2 × Si adatom, which is 0.13 eV lower, and its barrier counts from there.", "search": {"about": "The potential tried the extra atom's hops, alone and in exchange with a neighbour. The defect could have at most two further misplaced atoms or empty sites, within about 5 Å, and no deeper than 1.6 Å. It sought no saddle over 7 eV. r²SCAN screened the likely hops by single points, and refined the lowest routes by climbing-image elastic bands.", "on the potential": {"forms": 22, "elastic bands": 581}, "in r²SCAN": {"single points": 27, "relaxations": 9, "elastic bands": 11}}, "supercell": [[9.2694, -5.5444, 0.0], [9.2694, 5.5444, 0.0], [0.0, 0.0, 24.0]], "top layers of the clean face, in r²SCAN": {"Si": {"mean Bader charge": 0.73}, "Rh": {"mean Bader charge": -0.87}}, "forms, with energies over each method's lowest": [{"form": 1, "energy, eV": {"r²SCAN": 0.0, "PBEsol": 0.0, "RPBE": 0.0}, "in r²SCAN": {"parts": [{"part": "Si vacancy", "site's depth under the top": 0.0, "neighbours": {"Si": "1 at 2.23", "Rh": "2 at 2.35, 2 at 2.37"}, "neighbours in the perfect cell": {"Rh": "4 at 2.36"}, "neighbours' mean Bader charges": {"Si": 0.68, "Rh": -0.87}}, {"part": "Si adatom", "height over the top": 0.3, "straight beneath": "no atom", "neighbours": {"Si": "1 at 2.26, 1 at 2.66", "Rh": "2 at 2.42, 2 at 2.66"}, "Bader charge": 0.43}, {"part": "Si adatom", "height over the top": 0.16, "straight beneath": "no atom", "neighbours": {"Rh": "2 at 2.36, 2 at 2.45", "Si": "1 at 2.59"}, "Bader charge": 0.68}], "the parts' distances from each other": [3.16, 2.23, 5.37], "structure": {"elements, in order": "Si18Rh12Si19Rh24", "positions": [[10.0419, -1.0189, 6.5], [10.0419, -3.7912, 8.9638], [11.5868, -1.7532, 9.6893], [13.1317, -1.0189, 6.5], [3.8623, 1.7532, 8.9638], [14.6766, -1.7532, 9.6893], [16.2215, -1.0189, 6.5], [6.9521, 1.7532, 8.9638], [8.497, 3.7912, 9.6893], [10.0419, 4.5255, 6.5], [10.0419, 1.7532, 8.9638], [11.5868, 3.7912, 9.6893], [3.8623, -1.0189, 6.5], [13.1317, 1.7532, 8.9638], [5.4072, -1.7532, 9.6893], [6.9521, -1.0189, 6.5], [6.9521, -3.7912, 8.9638], [8.497, -1.7532, 9.6893], [11.5868, -2.7607, 7.4292], [2.3174, 0.0115, 8.0346], [5.4072, 2.7837, 7.4292], [5.4072, 0.0115, 8.0346], [8.497, 2.7837, 7.4292], [8.497, 0.0115, 8.0346], [11.5868, 2.7837, 7.4292], [11.5868, 0.0115, 8.0346], [5.4072, -2.7607, 7.4292], [14.6766, 0.0115, 8.0346], [8.497, -2.7607, 7.4292], [17.7664, 0.0115, 8.0346], [2.3005, 1.0287, 12.1561], [10.0417, -0.9961, 12.7885], [10.0418, -7.0978, 15.4223], [5.3997, 1.0167, 12.1545], [13.0726, -1.0538, 12.8896], [3.8222, 1.5465, 15.11], [8.481, 1.0335, 12.1378], [16.2462, -1.0449, 12.8633], [6.8922, 1.5884, 15.1225], [11.6028, 1.0336, 12.1379], [10.0416, 4.4894, 12.8131], [10.042, 1.7347, 15.276], [14.6841, 1.0166, 12.1547], [3.8371, -1.0447, 12.8632], [13.1915, 1.5883, 15.1226], [8.5136, -4.5156, 12.1561], [7.0115, -1.0534, 12.8898], [6.9916, -3.9974, 15.1103], [0.7725, 3.8176, 15.2748], [0.7724, -0.0262, 10.6048], [10.0419, -2.7928, 11.2083], [11.5917, -2.7267, 13.8103], [2.2863, -0.0175, 14.3301], [3.858, -0.0266, 10.6271], [13.1121, -2.805, 11.1947], [5.33, 2.7645, 13.7913], [5.3973, -0.0419, 14.3126], [6.9433, -0.0295, 10.6384], [6.942, 2.7426, 11.1862], [8.3654, 2.7699, 13.751], [8.5687, 0.0323, 14.4285], [10.0421, -0.017, 10.6081], [10.042, 2.7444, 11.2098], [11.7187, 2.7699, 13.7514], [11.5154, 0.0319, 14.4278], [13.1406, -0.0295, 10.6385], [13.1418, 2.7427, 11.1862], [5.484, -2.7795, 13.7911], [14.6865, -0.0418, 14.3129], [16.2257, -0.0267, 10.6272], [6.9715, -2.8049, 11.1949], [8.4919, -2.7266, 13.8105], [17.7967, -0.0176, 14.3299]]}}}, {"form": 2, "energy, eV": {"r²SCAN": 0.13, "PBEsol": 0.08, "RPBE": 0.1}, "in r²SCAN": {"parts": [{"part": "Si adatom", "height over the top": 0.32, "straight beneath": "no atom", "neighbours": {"Si": "1 at 2.32, 1 at 2.71", "Rh": "2 at 2.46, 2 at 2.51"}}], "its vibrations' entropy over form 1's, in k": 0.2, "its share of these defects at 300 °C": 0.07}}, {"form": 3, "energy, eV": {"r²SCAN": 0.24, "PBEsol": 0.15, "RPBE": 0.18}, "in r²SCAN": {"parts": [{"part": "Si adatom", "height over the top": 0.34, "straight beneath": "no atom", "neighbours": {"Si": "1 at 2.29, 1 at 2.80", "Rh": "1 at 2.43, 1 at 2.46, 1 at 2.48, 1 at 2.50"}}], "its vibrations' entropy over form 1's, in k": 0.2, "its share of these defects at 300 °C": 0.02}}, {"form": 4, "energy, eV": {"r²SCAN": 0.54, "PBEsol": 0.55, "RPBE": 0.46}, "in r²SCAN": {"parts": [{"part": "Si vacancy", "site's depth under the top": 0.0}, {"part": "Si adatom", "height over the top": 0.34, "straight beneath": "no atom", "neighbours": {"Si": "1 at 2.28, 1 at 2.72", "Rh": "1 at 2.41, 1 at 2.49, 1 at 2.51, 1 at 2.57"}}, {"part": "Si adatom", "height over the top": 0.17, "straight beneath": "no atom", "neighbours": {"Rh": "2 at 2.35, 1 at 2.43, 1 at 2.54", "Si": "1 at 2.62"}}], "the parts' distances from each other": [3.88, 2.13, 3.25]}}, {"form": 5, "energy, eV": {"r²SCAN": 0.68, "PBEsol": 0.8, "RPBE": 0.58}, "in r²SCAN": {"parts": [{"part": "Si vacancy", "site's depth under the top": 0.0}, {"part": "Si adatom", "height over the top": 0.28, "straight beneath": "no atom", "neighbours": {"Si": "1 at 2.36, 1 at 2.74", "Rh": "1 at 2.39, 2 at 2.50, 1 at 2.62"}}, {"part": "Si adatom", "height over the top": 0.28, "straight beneath": "no atom", "neighbours": {"Si": "1 at 2.36, 1 at 2.74", "Rh": "1 at 2.39, 2 at 2.50, 1 at 2.62"}}], "dumbbell": "Si and Si share Si's site, 2.36 Å apart.", "the parts' distances from each other": [2.03, 3.75, 3.21], "other atoms far off any site, with that distance": [["Si", 1.79]]}}, {"form": 6, "energy, eV": {"r²SCAN": 0.75, "PBEsol": 0.72, "RPBE": 0.62}, "in r²SCAN": {"parts": [{"part": "Si adatom", "height over the top": 0.89, "straight beneath": "Si, 6.3 down", "neighbours": {"Si": "1 at 2.37, 1 at 2.38", "Rh": "1 at 2.48, 1 at 2.50"}}]}}, {"form": 7, "energy, eV": {"r²SCAN": 0.8, "PBEsol": 0.76, "RPBE": 0.66}, "in r²SCAN": {"parts": [{"part": "Si adatom", "height over the top": 0.92, "straight beneath": "Si, 6.4 down", "neighbours": {"Si": "1 at 2.36, 1 at 2.39", "Rh": "1 at 2.43, 1 at 2.51"}}], "other atoms far off any site, with that distance": [["Si", 0.64]]}}], "hops, with energies likewise": [{"hop": 1, "from form": 3, "to form": 2, "moves": ["Si goes 0.52 Å", "Si goes 0.51 Å", "Rh goes 0.45 Å", "Rh goes 0.44 Å"], "saddle, eV": {"r²SCAN": 0.31}}, {"hop": 2, "from form": 2, "to form": 1, "moves": ["Si goes 1.97 Å, from Si's site to off the sites"], "saddle, eV": {"r²SCAN": 0.72, "PBEsol": 0.68, "RPBE": 0.63}}, {"hop": 3, "from form": 4, "to form": 5, "moves": ["Si goes 1.6 Å, from Si's site to off the sites"], "saddle, eV": {"r²SCAN": 0.83, "RPBE": 0.7}}, {"hop": 4, "from form": 6, "to form": 7, "moves": ["Si goes 0.69 Å"], "r²SCAN Vineyard prefactor from form 1, THz": 66.0}, {"hop": 5, "from form": 3, "to form": 6, "moves": ["Si goes 1.57 Å"], "saddle, eV": {"PBEsol": 0.85, "RPBE": 0.8}, "r²SCAN Vineyard prefactor from form 1, THz": 32.0, "note": "To within 0.15 Å, its saddle is also that of hop 6, and they share its rate in the diffusion."}, {"hop": 6, "from form": 3, "to form": 7, "moves": ["Si goes 1.59 Å"], "saddle, eV": {"PBEsol": 0.85, "RPBE": 0.8}, "r²SCAN Vineyard prefactor from form 1, THz": 31.0, "note": "To within 0.15 Å, its saddle is also that of hop 5, and they share its rate in the diffusion."}, {"hop": 7, "from form": 4, "to form": 3, "moves": ["Si goes 2.02 Å, from off the sites to Si's site"], "saddle, eV": {"r²SCAN": 1.03, "PBEsol": 1.01}, "r²SCAN Vineyard prefactor from form 1, THz": 13.0}, {"hop": 8, "from form": 2, "to form": 1, "moves": ["Si goes 3.09 Å, from Si's site to off the sites"], "r²SCAN Vineyard prefactor from form 1, THz": 2.2}], "directions": {"along [010]": {"the hops in one period of r²SCAN's route, each in some orientation and sense": [6, 4, 5, 1, 1], "limiting hop": {"r²SCAN": 6, "PBEsol": 4, "RPBE": 4}, "form 1 isn't on this route, whose barrier from its own lowest form is, in eV": {"r²SCAN": 0.84, "PBEsol": 0.83, "RPBE": 0.71}, "limiting saddle, in r²SCAN": {"moving atoms": [{"element": "Si", "off the straight line": 0.03, "neighbours": {"Si": "1 at 2.31, 1 at 2.74", "Rh": "1 at 2.36, 1 at 2.45"}, "Bader charge": 0.31}], "structure": {"elements, in order": "Si18Rh12Si19Rh24", "positions": [[10.0419, -1.0189, 6.5], [10.0419, -3.7912, 8.9638], [11.5868, -1.7532, 9.6893], [13.1317, -1.0189, 6.5], [3.8623, 1.7532, 8.9638], [14.6766, -1.7532, 9.6893], [16.2215, -1.0189, 6.5], [6.9521, 1.7532, 8.9638], [8.497, 3.7912, 9.6893], [10.0419, 4.5255, 6.5], [10.0419, 1.7532, 8.9638], [11.5868, 3.7912, 9.6893], [3.8623, -1.0189, 6.5], [13.1317, 1.7532, 8.9638], [5.4072, -1.7532, 9.6893], [6.9521, -1.0189, 6.5], [6.9521, -3.7912, 8.9638], [8.497, -1.7532, 9.6893], [11.5868, -2.7607, 7.4292], [2.3174, 0.0115, 8.0346], [5.4072, 2.7837, 7.4292], [5.4072, 0.0115, 8.0346], [8.497, 2.7837, 7.4292], [8.497, 0.0115, 8.0346], [11.5868, 2.7837, 7.4292], [11.5868, 0.0115, 8.0346], [5.4072, -2.7607, 7.4292], [14.6766, 0.0115, 8.0346], [8.497, -2.7607, 7.4292], [17.7664, 0.0115, 8.0346], [2.3519, 1.0584, 12.1333], [10.0345, -1.1912, 13.1295], [10.0765, -3.6669, 14.5491], [5.403, 1.0108, 12.0943], [13.2534, -1.0184, 12.7863], [3.921, 1.5226, 15.5013], [8.4971, 1.0043, 12.1938], [16.2401, -1.0203, 12.8422], [6.8149, 1.698, 15.2816], [11.5629, 0.984, 12.1855], [10.0479, 4.4939, 12.9176], [10.0323, 1.4162, 14.9436], [14.6718, 1.0427, 12.1179], [3.8292, -1.0556, 12.812], [13.1348, 1.6549, 15.1915], [8.4688, -4.4821, 12.14], [6.8287, -1.0283, 12.8125], [6.8002, -3.9245, 15.2076], [14.1811, -1.9625, 15.8558], [0.7643, -0.006, 10.6638], [10.0415, -2.785, 11.276], [2.3933, 0.0712, 14.3039], [3.8452, -0.0324, 10.5971], [13.1692, -2.792, 11.1523], [5.5706, 2.8129, 13.6197], [5.3291, 0.0383, 14.2941], [6.9777, -0.0368, 10.6119], [6.982, 2.739, 11.1614], [8.5124, 2.7828, 13.8259], [8.2867, 0.0131, 14.3687], [10.0337, -0.0224, 10.6824], [10.0392, 2.7465, 11.2029], [11.5733, 2.7636, 13.8], [11.7448, -0.0592, 14.3794], [13.1119, -0.0216, 10.6202], [13.1024, 2.736, 11.1782], [5.2598, -2.7892, 13.7416], [14.6385, -0.0673, 14.5249], [16.2297, -0.0221, 10.627], [6.924, -2.7976, 11.1777], [8.1422, -2.7324, 13.812], [17.7246, 0.0705, 14.3098], [11.9991, -2.7476, 13.8105]]}}}, "across [010]": {"the hops in one period of r²SCAN's route, each in some orientation and sense": [8, 2], "limiting hop": {"r²SCAN": 8, "PBEsol": 8, "RPBE": 8}, "each method's limiting saddle over the plain Si adatom on (001), eV": {"r²SCAN": 0.98, "PBEsol": 1.05}, "limiting saddle, in r²SCAN": {"moving atoms": [{"element": "Si", "off the straight line": 0.01, "neighbours": {"Rh": "2 at 2.23", "Si": "1 at 2.58"}, "Bader charge": 0.98}], "structure": {"elements, in order": "Si18Rh12Si19Rh24", "positions": [[10.0419, -1.0189, 6.5], [10.0419, -3.7912, 8.9638], [11.5868, -1.7532, 9.6893], [13.1317, -1.0189, 6.5], [3.8623, 1.7532, 8.9638], [14.6766, -1.7532, 9.6893], [16.2215, -1.0189, 6.5], [6.9521, 1.7532, 8.9638], [8.497, 3.7912, 9.6893], [10.0419, 4.5255, 6.5], [10.0419, 1.7532, 8.9638], [11.5868, 3.7912, 9.6893], [3.8623, -1.0189, 6.5], [13.1317, 1.7532, 8.9638], [5.4072, -1.7532, 9.6893], [6.9521, -1.0189, 6.5], [6.9521, -3.7912, 8.9638], [8.497, -1.7532, 9.6893], [11.5868, -2.7607, 7.4292], [2.3174, 0.0115, 8.0346], [5.4072, 2.7837, 7.4292], [5.4072, 0.0115, 8.0346], [8.497, 2.7837, 7.4292], [8.497, 0.0115, 8.0346], [11.5868, 2.7837, 7.4292], [11.5868, 0.0115, 8.0346], [5.4072, -2.7607, 7.4292], [14.6766, 0.0115, 8.0346], [8.497, -2.7607, 7.4292], [17.7664, 0.0115, 8.0346], [2.3143, 1.0178, 12.2091], [10.0419, -1.0337, 12.8314], [10.0419, -5.6229, 15.4771], [5.416, 1.0218, 12.1113], [13.0317, -1.0713, 12.8531], [3.9961, 1.7029, 15.2991], [8.4727, 1.0785, 12.1437], [16.0613, -1.0732, 12.7733], [6.7738, 1.6637, 15.2675], [11.6111, 1.0785, 12.1437], [10.0419, 4.5008, 13.0815], [10.0419, 1.9643, 14.665], [14.6677, 1.0218, 12.1113], [4.0224, -1.0732, 12.7733], [13.3099, 1.6637, 15.2674], [8.5, -4.5266, 12.2091], [7.0521, -1.0713, 12.8531], [6.8182, -3.8415, 15.299], [0.7724, 3.896, 15.3018], [0.7725, -0.0092, 10.6981], [10.0419, -2.788, 11.2148], [11.6159, -2.7179, 13.8621], [2.6939, 0.0264, 14.3465], [3.8474, -0.0337, 10.6137], [13.0958, -2.8159, 11.1808], [5.2855, 2.7723, 13.7102], [5.5103, -0.0034, 14.2832], [6.9763, -0.0347, 10.6215], [6.927, 2.7365, 11.1595], [8.1458, 2.8053, 13.8059], [8.5306, 0.0802, 14.3944], [10.0419, 0.0049, 10.6488], [10.0419, 2.7863, 11.2823], [11.9379, 2.8053, 13.8059], [11.5531, 0.0802, 14.3944], [13.1075, -0.0347, 10.6215], [13.1568, 2.7365, 11.1595], [5.5288, -2.7721, 13.7102], [14.5735, -0.0034, 14.2832], [16.2364, -0.0337, 10.6137], [6.988, -2.8159, 11.1808], [8.4678, -2.7179, 13.8621], [17.3899, 0.0264, 14.3465]]}}}}, "for reference, copper's adatom on (111), calculated alike": {"migration barrier, eV": {"r²SCAN": 0.05, "PBEsol": 0.05, "RPBE": 0.05}, "activation energy, with its formation, eV": {"r²SCAN": 0.94, "PBEsol": 0.99, "RPBE": 0.75}}, "doubts": ["In r²SCAN the Rh vacancy on (001) forms for under 0.15 eV, so in equilibrium this face wouldn't stay as it was cut.", "In r²SCAN the Si vacancy on (001) forms for under 0.15 eV, so in equilibrium this face wouldn't stay as it was cut.", "Some of these results are doubtful; see the notes after them."], "notes_on_the_results": {"doubts": ["On the potential it also had a lower form that was too wide, deep or tangled to be followed.", "In r²SCAN the Si adatom on (001) forms for under 0.15 eV, so in equilibrium this face wouldn't stay as it was cut."]}, "run_times": ["r²SCAN relaxation of the crystal, and its stresses in each functional, in the DFT code (8 atoms): 112 s on 16 vCPUs (AMD EPYC).", "r²SCAN relaxation of the clean face in the DFT code (12 atoms): 10 s on 16 vCPUs (AMD EPYC).", "r²SCAN relaxation, 4 runs (72 to 73 atoms): 39 to 256 s each on 16 vCPUs (AMD EPYC, AMD EPYC 9755, Intel Xeon, Intel Xeon 6975P-C).", "r²SCAN single point, with a search for lower electronic states, in the DFT code, 13 runs (72 to 73 atoms): 19 to 27 s each on one H100.", "PBEsol single point, with a search for lower electronic states, in the DFT code, 10 runs (72 to 73 atoms): 13 to 22 s each on one H100.", "RPBE single point, with a search for lower electronic states, in the DFT code, 11 runs (72 to 73 atoms): 13 to 22 s each on one H100.", "r²SCAN vibrations in the DFT code (72 atoms): 47 s on one H100.", "search for forms and paths on a learned potential (73 atoms): 4,440 s on 16 vCPUs (AMD EPYC).", "r²SCAN single points on proposed structures in the DFT code, 5 runs (73 atoms): 66 to 512 s each on 16 vCPUs (AMD EPYC, AMD EPYC 9R45, Intel Xeon).", "r²SCAN relaxation, 7 runs (73 atoms): 11 to 18 s each on one H100.", "r²SCAN climbing-image elastic band in the DFT code, 8 runs (73 atoms): 26 to 56 s each on one H100.", "r²SCAN climbing-image elastic band in the DFT code, 3 runs (73 atoms): 823 to 1,447 s each on 16 vCPUs (AMD EPYC 9755, Intel Xeon).", "r²SCAN vibrations, for some of the atoms, in the DFT code, 7 runs (73 atoms): 103 to 159 s each on one H100.", "RPBE single point, with a search for lower electronic states, in the DFT code, 5 runs (73 atoms): 76 to 133 s each on 16 vCPUs (AMD EPYC, AMD EPYC 9R45, Intel Xeon 6975P-C).", "PBEsol single point, with a search for lower electronic states, in the DFT code, 6 runs (73 atoms): 109 to 217 s each on 16 vCPUs (Intel Xeon, Intel Xeon 6975P-C).", "r²SCAN single point, with a search for lower electronic states, in the DFT code, 3 runs (73 atoms): 280 to 658 s each on 16 vCPUs (AMD EPYC, AMD EPYC 9755, Intel Xeon Platinum 8488C).", "search for forms and paths on a learned potential (73 atoms): 2,185 s on 32 vCPUs (AMD EPYC).", "r²SCAN single points on proposed structures in the DFT code (73 atoms): 21 s on one H100."]}